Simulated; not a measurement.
{"formula": "ScIn", "space_group": "P4/mmm", "property": "electric field gradients and quadrupole couplings", "method": {"name": "r²SCAN", "program": "dft", "known_error": "In our tests on 74 crystals, none a known magnet or with a U, 83 quadrupole couplings lay typically 10% from the measured ones, but small ones can be far off, and in four salts with nearly degenerate d orbitals Fe's Mössbauer splittings were mostly 1.6 to 3 times too large."}, "notes": ["The gradients are for atoms at rest. Vzz is the tensor's principal value of largest size. A coupling is the size of eQVzz/h, for the isotope's tabulated quadrupole moment Q (Stone, IAEA, INDC(NDS)-0833, 2021).", "Spin–orbit coupling is left out, which can move the gradients at and beside In. In our tests it moved some heavy elements' by next to nothing, and Bi's in Bi₂Se₃ by over half.", "The gradients are those of the magnetic state, whose order, uneven filling of the orbitals or slight distortion can give a site a gradient or an asymmetry that the structure's symmetry forbids. Where it makes a site's atoms differ, the largest is given. An NQR line leaves out the hyperfine field of that order, which would split it.", "The remaining notes are on the crystal's structure and ground state.", "r²SCAN can give a metal moments that are too large, or that the real one lacks, and can choose the wrong order."], "caution": "Some of these results are doubtful; see the notes after them.", "structure": {"cell": {"a": 3.195, "c": 4.365}, "sites": [["Sc", "1a", 0, 0, 0], ["In", "1d", 0.5, 0.5, 0.5]], "relaxed_in": "r²SCAN", "starting_structure": "a calculated one from the Materials Project"}, "values": {"sites": {"Sc": {"Vzz_1e21_V_per_m2": 1.19, "asymmetry": 0.0, "isotope": "45Sc", "quadrupole_coupling_size_MHz": 6.33, "highest_NQR_line_MHz": 1.36}, "In": {"Vzz_1e21_V_per_m2": -13.5, "asymmetry": 0.0, "Vzz_axis": "along c", "isotope": "115In", "quadrupole_coupling_size_MHz": 253, "highest_NQR_line_MHz": 42.1}}}, "ground_state": {"method": "r²SCAN", "program": "dft", "energy_above_hull_meV_per_atom": 0, "magnetic_order": "antiferromagnetic"}, "notes_on_the_results": {"notes": ["By Löwdin's projections, In's p orbital along the axis of Vzz holds 1.04 electrons, and the two across it 0.76 each on average. These counts move charge from anions to cations, so they compare only between sites with like neighbours, and to about 0.03 electron. In our tests such counts followed large changes of a gradient, but not always those of about 10%.", "At Sc, a coarser mesh of k-points may change the gradient by up to a quarter, or by 0.04 × 10²¹ V/m² where it is small.", "The remaining notes are on the crystal's structure and ground state.", "Learned potentials relaxed some other structures of this formula and put them higher, and DFT didn't calculate them, so one may still be lower."]}, "run_times": {"this_property": ["r²SCAN single point with electric field gradients, 2 runs (4 atoms, spin-polarised): 20 s (4,332 k-points) and 34 s (11,250 k-points) on 16 vCPUs (AMD EPYC).", "r²SCAN single point (4 atoms, 2,560 k-points, spin-polarised): 35 s on 4 vCPUs (AMD EPYC).", "Together these used 17 vCPU-minutes."]}}